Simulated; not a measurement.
{"formula": "ZrNbAl", "space_group": "I4/mmm", "property": "plasma frequency and Fermi velocity", "method": {"name": "r²SCAN", "program": "The DFT code and BoltzTraP2 26.3.1", "known_error": "In our tests on 28 metals, its plasma frequencies missed the measured ones by 13% in the median and were mostly too high, most of all in the magnets Fe and FeSn, at 1.7 and 2.6 times the measured."}, "notes": ["BoltzTraP2 interpolated the bands from 161 irreducible k-points. The sums over the Fermi surface are at 300 K, without spin–orbit coupling. The plasma frequency is Drude's, unscreened. All electrons are taken to have one mean free path λ, which isn't calculated. Correlations that make electrons heavier are left out."], "values": {"plasma_frequency_eV": 4.36, "rms_fermi_velocity_1e5_m_per_s": 3.93, "resistivity_times_mean_free_path_1e-16_ohm_m2": 10.9, "lowest_plasma_frequency_eV": 4.32, "highest_plasma_frequency_eV": 4.38, "resistivity_times_mean_free_path_along_best_axis_1e-16_ohm_m2": 10.4, "resistivity_times_mean_free_path_along_worst_axis_1e-16_ohm_m2": 11.9}, "structure": {"cell": {"a": 3.886, "c": 15.45}, "sites": [["Zr", "4e", 0, 0, 0.179], ["Nb", "4c", 0, 0.5, 0], ["Al", "4e", 0, 0, 0.3676]], "relaxed_in": "r²SCAN", "starting_structure": "a calculated one from the Alexandria database"}, "ground_state": {"method": "r²SCAN", "program": "dft", "energy_above_hull_meV_per_atom": 49, "magnetic_order": "none"}, "notes_on_the_results": {"notes": ["The plasma frequency is 4.38 eV in the ab plane and 4.32 along c, with a root mean square of 4.36. On their own k-mesh, these sums have 0.92 states per eV and atom at the Fermi level.", "The resistivity times λ is 10.4 × 10⁻¹⁶ Ω m² in the ab plane and 11.9 along c, with a harmonic mean of 10.9."]}, "run_times": {"this_property": ["r²SCAN single point with band energies, 2 runs (6 atoms, 400 k-points): 8 s (bands at 65 k-points) and 11 s (bands at 161 k-points) on 4 vCPUs (AMD EPYC).", "r²SCAN single point with band energies (6 atoms, 400 k-points, bands at 320 k-points): 7 s on 16 vCPUs (AMD EPYC).", "BoltzTraP2, band interpolation and Boltzmann transport, 2 runs (6 atoms, 4 bands): 4 s (161 irreducible k-points) and 5 s (65 irreducible k-points) on 4 vCPUs (AMD EPYC).", "Together these used 3.7 vCPU-minutes."]}}